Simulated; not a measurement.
{"formula": "Ag8SiS6", "space_group": "Pna2_1", "property": "Bader charges", "method": {"name": "r²SCAN, with Bader's analysis of the density", "program": "our DFT code", "known_error": "In our tests on over 100 crystals, our DFT code's and VASP's mean charges of an element differed by 0.01 e in the median, and by about 0.3 e at most, in perchlorates, where our DFT code's match a calculation with all the electrons."}, "notes": ["Sites are numbered by element in the order of the structure's list, and are given only where an element's atoms differ by 0.05 e or more.", "A Bader charge is not an oxidation state: in a salt it's usually smaller, and in an alloy it also counts how the atoms share the space.", "Our own script averages the atoms' charges, and gives any maximum of the density on a bond between two like atoms of a non-metal or metalloid to those atoms.", "The remaining notes are on the crystal's structure and ground state.", "r²SCAN puts Cu's and Ag's filled d levels too high, so such a compound's gap is typically 0.6 to 1.1 eV too narrow, and can close."], "caution": "The crystal's structure or ground state is in some doubt; see the notes after the results.", "structure": {"cell": {"a": 15.084, "b": 7.463, "c": 10.571}, "sites": [["Ag", "4a", 0.0125, 0.0155, 0], ["Ag", "4a", 0.0611, 0.2333, 0.2249], ["Ag", "4a", 0.0684, 0.5717, 0.9063], ["Ag", "4a", 0.0888, 0.607, 0.5813], ["Ag", "4a", 0.1325, 0.2682, 0.7569], ["Ag", "4a", 0.2243, 1.0028, 0.9708], ["Ag", "4a", 0.2308, 0.8765, 0.5767], ["Ag", "4a", 0.2404, 0.6299, 0.7915], ["Si", "4a", 0.1233, 0.732, 0.2378], ["S", "4a", 0.0075, 0.7275, 0.1214], ["S", "4a", 0.1137, 0.8259, 0.7559], ["S", "4a", 0.1214, 0.502, 0.3589], ["S", "4a", 0.1204, 0.269, -0.0058], ["S", "4a", 0.1275, 0.9642, 0.3579], ["S", "4a", 0.236, 0.728, 0.1166]], "relaxed_in": "r²SCAN", "starting_structure": "a measured one from the Crystallography Open Database"}, "values": {"mean_charges_e": {"Ag": 0.4, "Si": 2.67, "S": -0.98}, "charges_of_unlike_sites_e": {"Ag1": 0.42, "Ag2": 0.41, "Ag3": 0.41, "Ag4": 0.38, "Ag5": 0.39, "Ag6": 0.4, "Ag7": 0.41, "Ag8": 0.36, "S1": -1.11, "S2": -0.7, "S3": -1.1, "S4": -0.74, "S5": -1.09, "S6": -1.12}, "mean_basin_volumes_Å3": {"Ag": 19.2, "Si": 5.8, "S": 23.1}}, "ground_state": {"method": "r²SCAN", "program": "our DFT code", "energy_above_hull_meV_per_atom": 0, "magnetic_order": "none"}, "notes_on_the_results": {"notes": ["The remaining notes are on the crystal's structure and ground state.", "The crystal's relaxation moved far from the starting structure."]}, "run_times": {"this_property": ["Our DFT code, r²SCAN single point with Bader charges (60 atoms, 36 k-points): 2.3 min on 16 vCPUs (AMD EPYC)."]}}